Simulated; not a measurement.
{"formula": "CsKBr2F2", "space_group": "I4mm", "property": "Bader charges", "method": {"name": "r²SCAN+rVV10, with Bader's analysis of the density", "program": "our DFT code", "known_error": "In our tests on over 100 crystals, our DFT code's and VASP's mean charges of an element differed by 0.01 e in the median, and by about 0.3 e at most, in perchlorates, where our DFT code's match a calculation with all the electrons."}, "notes": ["Sites are numbered by element in the order of the structure's list, and are given only where an element's atoms differ by 0.05 e or more.", "A Bader charge is not an oxidation state: in a salt it's usually smaller, and in an alloy it also counts how the atoms share the space.", "Our own script averages the atoms' charges, and gives any maximum of the density on a bond between two like atoms of a non-metal or metalloid to those atoms.", "The remaining notes are on the crystal's structure and ground state.", "The gap of a halide in r²SCAN+rVV10 is typically 25 to 35% too narrow, by our tests."], "values": {"mean_charges_e": {"Cs": 0.88, "K": 0.89, "Br": -0.08, "F": -0.81}, "charges_of_unlike_sites_e": {"Br1": -0.17, "Br2": 0.02, "F1": -0.85, "F2": -0.76}, "mean_basin_volumes_Å3": {"Cs": 32.8, "K": 21.3, "Br": 34.6, "F": 17.1}}, "structure": {"cell": {"a": 4.025, "c": 19.864}, "sites": [["Cs", "2a", 0, 0, 0], ["K", "2a", 0, 0, 0.3446], ["Br", "2a", 0, 0, 0.6166], ["Br", "2a", 0, 0, 0.7365], ["F", "2a", 0, 0, 0.4711], ["F", "2a", 0, 0, 0.8513]], "relaxed_in": "r²SCAN+rVV10", "starting_structure": "a calculated one from the Open Quantum Materials Database"}, "ground_state": {"method": "r²SCAN+rVV10", "program": "our DFT code", "energy_above_hull_meV_per_atom": 35, "magnetic_order": "none"}, "notes_on_the_results": {"notes": ["The basins leave out 2% of the cell, where the density is under 0.001 electrons per bohr³."]}, "run_times": {"this_property": ["Our DFT code, r²SCAN+rVV10 single point with Bader charges (6 atoms, 243 k-points): 18 s on 4 vCPUs (Intel Xeon)."]}}